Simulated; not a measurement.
{"formula": "Li2SnO3", "space_group": "C2/c", "property": "Bader charges", "method": {"name": "r²SCAN, with Bader's analysis of the density", "program": "our DFT code", "known_error": "In our tests on over 100 crystals, our DFT code's and VASP's mean charges of an element differed by 0.01 e in the median, and by about 0.3 e at most, in perchlorates, where our DFT code's match a calculation with all the electrons."}, "notes": ["A Bader charge is not an oxidation state: in a salt it's usually smaller, and in an alloy it also counts how the atoms share the space.", "Our own script averages the atoms' charges, and gives any maximum of the density on a bond between two like atoms of a non-metal or metalloid to those atoms.", "The values leave out spin–orbit coupling.", "The remaining notes are on the crystal's structure and ground state.", "The gap in r²SCAN is typically 20 to 30% too narrow, by our tests."], "structure": {"cell": {"a": 5.287, "b": 9.182, "c": 9.984, "beta": 100.33}, "sites": [["Li", "4c", 0.25, 0.25, 0], ["Li", "4e", 0, 0.5852, 0.25], ["Li", "8f", 0.2354, 0.4222, 0.4991], ["Sn", "4e", 0, 0.2497, 0.25], ["Sn", "4e", 0, 0.9172, 0.25], ["O", "8f", 0.1108, 0.0832, 0.1331], ["O", "8f", 0.1346, 0.4076, 0.1305], ["O", "8f", 0.1362, 0.2404, 0.6331]], "relaxed_in": "r²SCAN", "starting_structure": "a calculated one from the Materials Project"}, "values": {"mean_charges_e": {"Li": 0.91, "Sn": 2.49, "O": -1.44}, "mean_basin_volumes_Å3": {"Li": 3.1, "Sn": 9.7, "O": 14.6}}, "ground_state": {"method": "r²SCAN", "program": "our DFT code", "energy_above_hull_meV_per_atom": 0, "magnetic_order": "none"}, "run_times": {"this_property": ["Our DFT code, r²SCAN single point with Bader charges (24 atoms, 144 k-points): 12 s on 16 vCPUs (AMD EPYC)."]}}